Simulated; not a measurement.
{"formula": "ScAg6Zn8", "space_group": "R-3", "property": "optical response and colour of a metal", "method": {"name": "r²SCAN", "program": "dft", "known_error": "In our tests on 21 metals, its reflectance near 633 nm missed the measured one by 4 percentage points in the median, but by 19 to 28 in copper, TiN and AuAl₂, and in an earlier test by 38 in VN."}, "notes": ["The spectrum is that of independent particles, without local fields or spin–orbit coupling. The free electrons' damping isn't calculated, but taken as 0.1 eV. The transitions between bands are smeared by 0.1 eV, and their lifetimes, which would smooth peaks and dips, are left out.", "A reflectance is a flat surface's at normal incidence, and the colour is that of its mirror reflection in daylight. They and ε are means over polarisations. The film is free-standing and has that mean ε, and the sunlight is AM1.5G. The sphere is far smaller than the wavelength, and a value for a range is a mean over photon energy.", "r²SCAN puts the filled d bands of Ag too high, so any transitions from them begin too low, in a true metal by some tenths of an eV.", "The lowest plasmon is taken as the first energy at which ε₁ rises through zero with an ε₂ under 2, or under 5 if that zero is sharp. The strongest peak of energy loss can lie far higher. Over 8 eV ε₁ often grazes zero, so the plasmon can be many eV wide, and another zero could have counted. Its energy hasn't been tested against measurement."], "structure": {"cell": {"a": 7.566, "c": 15.06}, "sites": [["Sc", "3a", 0, 0, 0], ["Ag", "18f", 0.0324, 0.2354, 0.6409], ["Zn", "6c", 0, 0, 0.2088], ["Zn", "18f", 0.0042, 0.324, 0.1415]], "relaxed_in": "r²SCAN", "starting_structure": "a calculated one from the Alexandria database"}, "values": {"unscreened_plasma_energy_of_free_electrons_eV": 4.87, "least_unscreened_plasma_energy_over_polarisations_eV": 4.45, "polarisation_of_plasmon_and_onset": "along c", "lowest_plasmon_eV": 10.1, "interband_onset_eV": null, "reflectance_percent": {"450 nm": 70, "550 nm": 70, "633 nm": 73, "650 nm": 73}, "permittivity_at_633_nm": {"ε1": -18, "ε2": 21}, "interband_ε2": {"0.5 eV": 106, "0.75 eV": 72, "1 eV": 70, "1.25 eV": 51, "1.5 eV": 33, "2 eV": 20, "3 eV": 10, "5 eV": 3.5}, "plasmonic_quality_−ε1/ε2_at_633_nm": 0.86, "colour_CIELAB": {"L*": 88, "a*": 1, "b*": 1, "C*": 1}, "sunlight_absorbed_by_an_opaque_piece_percent": 25, "daylight_through_a_10_nm_film_percent": 20, "width_of_hyperbolic_range_eV": 0.0, "absorption_of_a_small_sphere_in_water_um2_per_um3": {"400 to 700 nm": 13, "700 to 1350 nm": 2.6}, "mean_interband_ε2_from_800_to_2500_nm": 63}, "ground_state": {"method": "r²SCAN", "program": "dft", "energy_above_hull_meV_per_atom": 110, "magnetic_order": "none"}, "notes_on_the_results": {"notes": ["The free electrons' plasma energy is 4.87 eV (4.4 across c and 5.6 along c). The plasmon is given for light polarised along c, where the crystal conducts best. With the transitions between bands, the lowest plasmon lies at 10.10 eV, where that polarisation's ε₁ rises through zero and ε₂, with the free electrons' part, is 1.2.", "For light polarised along c, the ε₂ of the transitions between bands is already over 1 at 0.3 eV, the lowest energy that is looked at, so no onset is given. A clear window, in which it stays under 1 just above the plasmon, is looked for only where the plasmon lies under 5 eV.", "At 633 nm, depending on the polarisation, it reflects 76% across c and 68% along c, a contrast of 8 points.", "The absorption of a small sphere of it in water has no strong, clear peak between 0.5 and 5 eV, but rises to 149 μm² per μm³ by 5 eV. The sphere's plasmon needs ε₁ near −3.5 and a small ε₂."]}, "run_times": {"this_property": ["r²SCAN single point with independent-particle optics (15 atoms, 324 k-points, 193 bands, k·p interpolation between the k-points): 90 s on 16 vCPUs (Intel Xeon)."]}}